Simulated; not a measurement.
{"formula": "TiAl", "space_group": "Pnma", "property": "electric field gradients and quadrupole couplings", "method": {"name": "r²SCAN", "program": "dft", "known_error": "In our tests on 74 crystals, none a known magnet or with a U, 83 quadrupole couplings lay typically 10% from the measured ones, but small ones can be far off, and in four salts with nearly degenerate d orbitals Fe's Mössbauer splittings were mostly 1.6 to 3 times too large."}, "notes": ["The gradients are for atoms at rest. Vzz is the tensor's principal value of largest size. A coupling is the size of eQVzz/h, for the isotope's tabulated quadrupole moment Q (Stone, IAEA, INDC(NDS)-0833, 2021).", "The gradients are those of the magnetic state, whose order, uneven filling of the orbitals or slight distortion can give a site a gradient or an asymmetry that the structure's symmetry forbids. Where it makes a site's atoms differ, the largest is given. An NQR line leaves out the hyperfine field of that order, which would split it."], "caution": "Some of these results are doubtful; see the notes after them.", "values": {"sites": {"Ti": {"Vzz_1e21_V_per_m2": -2.95, "asymmetry": 0.04, "isotope": "49Ti", "quadrupole_coupling_size_MHz": 17.6, "highest_NQR_line_MHz": 3.78}, "Al": {"Vzz_1e21_V_per_m2": 1.44, "asymmetry": 0.45, "Vzz_axis": "along a", "isotope": "27Al", "quadrupole_coupling_size_MHz": 5.11, "highest_NQR_line_MHz": 1.48}}}, "structure": {"cell": {"a": 5.245, "b": 4.499, "c": 5.462}, "sites": [["Ti", "4c", 0.1168, 0.25, 0.1248], ["Al", "4c", 0.0863, 0.25, 0.6263]], "relaxed_in": "r²SCAN", "starting_structure": "a calculated one from the Open Quantum Materials Database"}, "ground_state": {"method": "r²SCAN", "program": "dft", "energy_above_hull_meV_per_atom": 23, "magnetic_order": "antiferromagnetic", "kind_of_order_is_decided_in_this_method": false}, "notes_on_the_results": {"notes": ["By Löwdin's projections, Al's p orbital along the axis of Vzz holds 0.79 electrons, and the two across it 0.86 each on average. These counts move charge from anions to cations, so they compare only between sites with like neighbours, and to about 0.03 electron. In our tests an imbalance of under 0.2 electron followed the gradient poorly.", "At Ti, a coarser mesh of k-points may change the gradient by up to a quarter, or by 0.04 × 10²¹ V/m² where it is small.", "The remaining notes are on the crystal's structure and ground state.", "The crystal lies 23 meV per atom above another structure of this formula, one from the Materials Project in space group P4/mmm.", "The magnetic order is undecided, since the lowest states are too close to rank with confidence. Only some starts reach its moments, and DFT often gives such a metal moments that the real one lacks, so this one's may not be real."]}, "run_times": {"this_property": ["r²SCAN single point with electric field gradients, 2 runs (8 atoms, spin-polarised): 60 s (1,440 k-points) and 2.1 min (3,120 k-points) on 16 vCPUs (AMD EPYC).", "r²SCAN single point (8 atoms, 672 k-points, spin-polarised): 41 s on 16 vCPUs (AMD EPYC).", "Together these used 60 vCPU-minutes."]}}